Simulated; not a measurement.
{"formula": "SrMoO4", "space_group": "I4_1/a", "property": "the optical frequencies, with the atoms that move in each", "method": {"name": "lattice dynamics at Γ, starting from the crystal as relaxed in BLYP", "program": "our DFT code", "run_in": "BLYP", "as_run": ["Our DFT code calculated the vibrations at Γ by perturbation theory in BLYP, for the relaxed crystal."], "in_general": "The harmonic frequencies at the zone centre of the primitive cell are calculated in the ground state's own method and magnetic order, for a metal or an insulator. They leave out the longitudinal shift, anharmonicity and the rest of the zone, so they can't show that a crystal is stable. Against 15 or more crystals' measurements, r²SCAN's and HSE06's highest frequency was typically 2 or 3% off, more if soft. Our DFT code gives the force constants, or VASP the forces on displaced atoms, from which our own scripts take them. The scripts impose the crystal's symmetry and the acoustic sum rule, and find the modes."}, "notes": ["Our DFT code calculated the vibrations at Γ by perturbation theory in BLYP, for the relaxed crystal."], "values": {"lowest_optical_vibration_at_Γ_in_cm⁻¹": 99, "highest_vibration_at_Γ_without_the_longitudinal_shift_in_cm⁻¹": 854}, "structure": {"origin_choice": 2, "cell": {"a": 5.524, "c": 12.354}, "sites": [["Sr", "4a", 0, 0.25, 0.125], ["Mo", "4b", 0, 0.25, 0.625], ["O", "16f", 0.1313, 0.0121, 0.7048]], "relaxed_in": "BLYP", "starting_structure": "a measured one from the Crystallography Open Database"}, "notes_on_the_results": {"notes": ["Optical vibrations at Γ in cm⁻¹, each with the element that has the largest share of its kinetic energy: 99 (60% Mo), 105 (×2, 73% Sr), 122 (×2, 42% Mo), 124 (×2, 49% Sr), 126 (64% Sr), 138 (82% Sr), 141 (×2, 75% O), 169 (100% O), 206 (×2, 90% O), 229 (100% O), 262 (84% O), 302 (×2, 82% O), 305 (100% O), 308 (99% O), 353 (94% O), 361 (×2, 90% O), 370 (100% O), 375 (98% O), 758 (81% O), 763 (×2, 78% O), 772 (×2, 78% O), 809 (78% O), 851 (100% O), 854 (100% O). In a polar crystal these are the transverse frequencies.", "Each element's frequency in cm⁻¹, if one of its atoms moved in every primitive cell, all in step, with the other atoms held, as a root mean square over sites and directions: Sr 114, Mo 385 and O 479. The root mean square of all the frequencies at Γ, with the three acoustic ones as zero, is 424 cm⁻¹."]}, "run_times": {"this_calculation": ["Our DFT code, BLYP DFPT Γ-point phonons with their ground state (12 atoms, 4×4×4 k-mesh): 23 s on 16 vCPUs (Intel Xeon)."]}}